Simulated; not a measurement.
{"material": "amorphous SiO₂/largely crystalline HfO₂ with an oxide layer of 50% Ag and 50% Tl", "family": "dipole layers between amorphous silica and largely crystalline hafnia", "design": {"dopant": "Ag", "codopant": "Tl", "share": 50}, "added_cations_1e14_per_cm2": {"Ag": 3.63, "Tl": 3.63}, "method": "Learned potentials made this structure. NEP89 quenched the two films, and PET-MAD relaxed them, and then, with every mass set to 25 u, melted the middle of the stack at 5000 K, held it at 3200 K for 4.5 ps, cooled it to 1400 K in 9 ps and then to 100 K, and relaxed it. r²SCAN at 500 eV (PAW, Γ point, dipole correction) then relaxed it for up to 12 steps, towards 0.12 eV/Å. Atoms tagged 0 stayed where the potentials put them, and those tagged 2 moved as one body. The undoped stacks' and crystalline oxides' values were calculated beforehand in the DFT code, with the same PAW files. A threshold shift is the vacuum step of a blank, which is the same stack with a layer of HfO₂, less this stack's.", "check_against_measurements": "This method missed its check: for six elements, differences between mean shifts were 0.32 V off, where 0.25 was allowed and predicting no change gives 0.44. That supports a large change's direction, and not its size. The other quantities are unchecked. No measured shift was compared for Ag. No measured shift was compared for Tl.", "limits": "There is no silicon channel, gate metal or fixed charge, and the layer was put at the interface by hand. The potentials have no explicit long-range electrostatics. PET-MAD's energies favour large dipoles more than r²SCAN's do, so it probably exaggerates differences between layers. The slab's free faces can set its gap. The melt's height is fixed by an assumed volume for each oxide, which the added thickness mostly repeats.", "note": "This is one small glass. Its step scatters from glass to glass by 0.6 to 1.2 V, depending on the layer, so only the mean of many is a prediction. A state's shares are as the DFT code divides it among the atoms, and another division would give other shares.", "zero_of_the_shifts": "The blank only adds HfO₂ to HfO₂, which should shift nothing, yet its vacuum step lies 0.26 ± 0.05 V from that of the stack with no layer, for an unknown cause. So the zero of these shifts is unsure by about that much, and those from the blank were mostly more negative than the measured ones.", "threshold_shift_of_all_cells_V": {"mean": -0.949, "standard_error": 0.081, "cells": 123, "mean_from_the_stack_with_no_layer": -0.672}, "r2SCAN": {"vacuum_step_hafnia_less_silica_eV": -0.496, "slab_gap_eV": 2.745, "highest_filled_state_shares": {"O": 0.73, "Si": 0.0, "Hf": 0.04, "Tl": 0.16, "Ag": 0.07}, "lowest_empty_state_shares": {"O": 0.44, "Si": 0.06, "Hf": 0.01, "Tl": 0.05, "Ag": 0.45}, "threshold_shift_V": -1.194, "largest_force_left_eV_per_angstrom": 0.117, "dopants": {"Ag": {"effective_coordination_number": 2.76, "oxygen_bond_angstrom": 2.283, "share_of_its_oxygens_on_Si": 0.9, "share_of_its_oxygens_on_Hf": 0.3}, "Tl": {"effective_coordination_number": 2.74, "oxygen_bond_angstrom": 2.543, "share_of_its_oxygens_on_Si": 0.33, "share_of_its_oxygens_on_Hf": 0.92}}, "Si_O_Si_bridges": 43, "oxygens_on_one_Si": 10, "O_O_bonds": 0}, "structure_from_the_learned_potentials": {"cell_angstrom": [10.5, 10.5, 29.0], "elements": "O O O O O O O O O Si O O Si Si O Si Si Si O O O O O O O Si O O O O O Si O O O O O O O O O O Si Si Si O Si O O O Si O O O Si Si O O Si Si Si O Si O Si Si O O Si O Si Si O Hf O O O O O O O Hf Hf O O O Hf Hf O Hf O O O Hf Hf O Hf O O O Hf O O O O O O Hf O O O O Hf O O Hf O Hf Hf O O O O Hf O Hf O O O O O Hf O Hf Hf O Hf Hf O Hf O Hf O O Tl Ag Tl Ag Tl O O O Ag O Tl Ag", "tags": "100100010010101110101101110110001101111000110010000000101110111110110000222121121221112121122211111112121211212221111122122112111222221221222122111111111111", "positions_angstrom": [[1.206, 0.268, 10.142], [7.977, 2.748, 6.917], [0.426, 9.484, 7.5], [0.852, 2.307, 12.73], [2.584, 2.646, 5.79], [4.185, 0.449, 6.251], [9.515, 9.741, 5.313], [1.44, 5.696, 9.771], [2.039, 4.202, 7.816], [7.746, 1.691, 8.113], [9.618, 9.718, 13.435], [6.371, 1.012, 7.656], [2.355, 1.196, 9.562], [0.568, 9.525, 5.873], [8.107, 4.305, 14.898], [5.324, 5.191, 9.773], [1.509, 6.112, 11.31], [9.56, 9.828, 8.287], [2.219, 2.66, 10.375], [1.297, 8.131, 5.376], [8.693, 6.283, 10.049], [3.896, 0.677, 9.772], [8.597, 4.931, 5.676], [8.34, 8.259, 11.631], [7.499, 2.102, 9.688], [5.053, 3.228, 12.294], [0.085, 3.268, 6.288], [5.925, 1.891, 11.909], [5.528, 6.531, 10.67], [8.351, 9.051, 7.532], [9.152, 0.88, 8.117], [5.559, 10.349, 6.909], [5.765, 3.82, 13.625], [1.464, 4.699, 12.116], [2.138, 6.81, 7.552], [9.694, 8.917, 9.648], [0.248, 7.145, 11.467], [5.836, 5.032, 15.991], [4.883, 7.856, 12.925], [9.245, 4.48, 8.26], [2.243, 1.184, 7.942], [7.773, 6.522, 7.627], [9.412, 7.632, 10.616], [4.412, 7.444, 11.48], [9.147, 3.828, 6.751], [1.614, 5.299, 5.493], [6.544, 3.85, 15.104], [8.038, 7.598, 5.29], [1.598, 0.23, 5.54], [6.657, 4.666, 8.887], [1.607, 3.85, 6.298], [4.051, 5.562, 8.81], [10.165, 6.702, 6.656], [6.602, 9.758, 5.769], [6.902, 1.141, 10.874], [1.216, 6.734, 6.216], [3.484, 2.963, 12.649], [4.114, 8.708, 10.499], [4.816, 9.852, 9.637], [2.69, 1.112, 6.373], [6.851, 1.078, 16.755], [2.938, 6.751, 11.634], [8.304, 9.638, 12.46], [6.223, 10.295, 10.325], [1.992, 3.134, 11.948], [8.066, 5.465, 8.807], [5.04, 4.062, 10.904], [8.231, 0.558, 11.621], [8.619, 6.443, 6.254], [5.19, 9.317, 8.141], [2.451, 5.576, 8.564], [8.099, 9.102, 5.92], [5.595, 3.961, 21.893], [4.126, 7.462, 23.28], [2.83, 2.215, 23.655], [9.551, 5.456, 19.598], [5.272, 9.211, 23.706], [8.084, 1.241, 17.801], [9.324, 9.018, 19.427], [8.125, 3.963, 21.703], [5.538, 0.626, 17.574], [6.712, 5.711, 22.183], [1.461, 2.214, 22.18], [2.19, 10.107, 17.623], [2.028, 5.707, 20.033], [4.02, 9.527, 19.599], [1.462, 9.213, 22.178], [8.385, 7.218, 19.414], [0.023, 2.211, 23.707], [5.459, 0.453, 19.54], [7.707, 4.376, 17.744], [2.831, 9.216, 23.652], [2.829, 5.717, 23.654], [4.125, 0.461, 23.283], [0.702, 5.65, 18.353], [6.881, 9.568, 20.02], [3.043, 3.657, 19.586], [1.542, 9.07, 20.075], [10.448, 5.004, 16.533], [1.603, 2.266, 20.135], [8.604, 9.153, 15.139], [2.875, 7.463, 21.695], [4.815, 4.165, 18.93], [5.27, 5.711, 23.705], [10.1, 9.593, 16.311], [8.08, 5.714, 23.659], [9.458, 2.436, 19.806], [8.134, 3.793, 19.617], [0.345, 3.964, 21.893], [3.884, 1.738, 19.419], [0.346, 7.464, 21.892], [0.024, 9.213, 23.706], [9.376, 7.463, 23.285], [1.775, 7.375, 18.037], [1.979, 4.089, 17.955], [8.619, 5.756, 16.455], [8.368, 7.202, 15.087], [0.406, 9.012, 18.021], [4.124, 3.961, 23.283], [8.126, 0.463, 21.701], [7.318, 7.0, 17.726], [8.082, 2.215, 23.66], [8.127, 7.462, 21.701], [8.771, 0.562, 19.625], [6.827, 2.068, 20.069], [6.713, 2.213, 22.185], [6.912, 5.711, 20.011], [6.496, 2.368, 15.791], [7.125, 9.511, 13.505], [2.875, 0.463, 21.697], [5.597, 0.463, 21.893], [9.378, 0.462, 23.284], [0.347, 0.463, 21.889], [1.46, 5.715, 22.179], [3.073, 7.647, 19.599], [5.272, 2.212, 23.71], [6.713, 9.213, 22.183], [2.265, 0.444, 19.464], [5.599, 7.462, 21.892], [9.375, 3.962, 23.287], [8.081, 9.215, 23.658], [5.831, 5.558, 18.056], [2.873, 3.963, 21.699], [0.022, 5.713, 23.708], [2.248, 4.216, 15.542], [9.786, 3.308, 13.871], [0.027, 1.782, 16.772], [0.85, 10.148, 12.159], [4.812, 10.158, 13.621], [0.176, 0.451, 18.795], [7.211, 10.306, 15.862], [4.498, 6.98, 18.414], [6.33, 6.892, 14.174], [9.78, 7.143, 17.762], [4.135, 8.999, 16.628], [10.044, 1.846, 10.726]]}, "structure_after_r2SCAN": {"cell_angstrom": [10.5, 10.5, 29.0], "elements": "O O O O O O O O O Si O O Si Si O Si Si Si O O O O O O O Si O O O O O Si O O O O O O O O O O Si Si Si O Si O O O Si O O O Si Si O O Si Si Si O Si O Si Si O O Si O Si Si O Hf O O O O O O O Hf Hf O O O Hf Hf O Hf O O O Hf Hf O Hf O O O Hf O O O O O O Hf O O O O Hf O O Hf O Hf Hf O O O O Hf O Hf O O O O O Hf O Hf Hf O Hf Hf O Hf O Hf O O Tl Ag Tl Ag Tl O O O Ag O Tl Ag", "tags": "100100010010101110101101110110001101111000110010000000101110111110110000222121121221112121122211111112121211212221111122122112111222221221222122111111111111", "positions_angstrom": [[1.244, 0.26, 10.167], [7.977, 2.748, 6.917], [0.426, 9.484, 7.5], [0.861, 2.314, 12.722], [2.584, 2.646, 5.79], [4.185, 0.449, 6.251], [9.515, 9.741, 5.313], [1.443, 5.694, 9.769], [2.039, 4.202, 7.816], [7.746, 1.691, 8.113], [9.642, 9.733, 13.484], [6.371, 1.012, 7.656], [2.376, 1.197, 9.568], [0.568, 9.525, 5.873], [8.078, 4.294, 14.974], [5.326, 5.198, 9.784], [1.528, 6.114, 11.307], [9.56, 9.828, 8.287], [2.234, 2.661, 10.375], [1.297, 8.131, 5.376], [8.686, 6.297, 10.047], [3.927, 0.699, 9.756], [8.597, 4.931, 5.676], [8.377, 8.281, 11.667], [7.513, 2.111, 9.683], [5.074, 3.221, 12.312], [0.085, 3.268, 6.288], [5.962, 1.901, 11.904], [5.535, 6.553, 10.652], [8.351, 9.051, 7.532], [9.152, 0.88, 8.117], [5.559, 10.349, 6.909], [5.779, 3.805, 13.651], [1.511, 4.702, 12.109], [2.138, 6.81, 7.552], [9.691, 8.915, 9.645], [0.254, 7.13, 11.464], [5.786, 4.986, 16.054], [4.896, 7.848, 12.934], [9.245, 4.48, 8.26], [2.243, 1.184, 7.942], [7.773, 6.522, 7.627], [9.419, 7.639, 10.629], [4.428, 7.457, 11.48], [9.147, 3.828, 6.751], [1.614, 5.299, 5.493], [6.517, 3.823, 15.157], [8.038, 7.598, 5.29], [1.598, 0.23, 5.54], [6.657, 4.666, 8.887], [1.607, 3.85, 6.298], [4.051, 5.562, 8.81], [10.165, 6.702, 6.656], [6.602, 9.758, 5.769], [6.935, 1.143, 10.877], [1.216, 6.734, 6.216], [3.507, 2.932, 12.644], [4.145, 8.739, 10.522], [4.84, 9.869, 9.642], [2.69, 1.112, 6.373], [6.781, 1.042, 16.8], [2.953, 6.771, 11.607], [8.35, 9.668, 12.487], [6.26, 10.305, 10.306], [2.018, 3.134, 11.955], [8.066, 5.465, 8.807], [5.06, 4.086, 10.935], [8.277, 0.568, 11.611], [8.619, 6.443, 6.254], [5.19, 9.317, 8.141], [2.451, 5.576, 8.564], [8.099, 9.102, 5.92], [5.528, 3.995, 21.968], [4.058, 7.496, 23.356], [2.762, 2.249, 23.73], [9.476, 5.487, 19.682], [5.205, 9.245, 23.781], [7.998, 1.209, 17.862], [9.259, 9.04, 19.506], [8.057, 3.997, 21.778], [5.447, 0.649, 17.619], [6.644, 5.745, 22.259], [1.394, 2.248, 22.256], [2.109, 10.141, 17.685], [1.952, 5.746, 20.109], [3.951, 9.557, 19.659], [1.395, 9.247, 22.253], [8.3, 7.251, 19.487], [-0.044, 2.245, 23.782], [5.38, 0.494, 19.596], [7.645, 4.389, 17.82], [2.763, 9.25, 23.728], [2.762, 5.751, 23.729], [4.058, 0.495, 23.358], [0.632, 5.691, 18.444], [6.816, 9.612, 20.078], [2.971, 3.692, 19.662], [1.472, 9.102, 20.141], [10.394, 5.053, 16.612], [1.535, 2.307, 20.206], [8.553, 9.152, 15.169], [2.808, 7.497, 21.771], [4.757, 4.192, 19.036], [5.203, 5.745, 23.781], [10.011, 9.606, 16.372], [8.012, 5.748, 23.735], [9.372, 2.455, 19.869], [8.066, 3.822, 19.698], [0.278, 3.998, 21.969], [3.804, 1.767, 19.452], [0.279, 7.498, 21.968], [-0.044, 9.247, 23.781], [9.309, 7.497, 23.361], [1.707, 7.415, 18.112], [1.925, 4.146, 18.027], [8.552, 5.762, 16.538], [8.315, 7.208, 15.154], [0.323, 9.034, 18.094], [4.057, 3.994, 23.359], [8.058, 0.497, 21.776], [7.247, 7.006, 17.79], [8.014, 2.249, 23.736], [8.06, 7.496, 21.777], [8.684, 0.579, 19.706], [6.752, 2.093, 20.138], [6.645, 2.247, 22.261], [6.83, 5.744, 20.073], [6.479, 2.317, 15.798], [7.143, 9.589, 13.509], [2.808, 0.497, 21.772], [5.53, 0.497, 21.969], [9.311, 0.496, 23.36], [0.279, 0.497, 21.965], [1.393, 5.748, 22.255], [3.007, 7.684, 19.675], [5.205, 2.246, 23.786], [6.646, 9.246, 22.258], [2.183, 0.481, 19.529], [5.532, 7.496, 21.968], [9.308, 3.996, 23.362], [8.014, 9.249, 23.734], [5.752, 5.573, 18.133], [2.805, 3.997, 21.774], [-0.045, 5.747, 23.783], [2.127, 4.283, 15.622], [9.782, 3.27, 13.965], [-0.091, 1.759, 16.814], [0.894, 10.234, 12.233], [4.81, 10.166, 13.664], [0.096, 0.479, 18.852], [7.128, 10.235, 15.942], [4.417, 6.996, 18.482], [6.295, 6.9, 14.238], [9.704, 7.17, 17.852], [4.017, 9.049, 16.683], [10.077, 1.884, 10.741]]}, "run_times": ["melt and quench of 2 cells with the learned potential PET-MAD, 64 runs (156 atoms): 1,989 to 6,281 s each on 4 vCPUs (AMD EPYC, Intel Xeon).", "r²SCAN relaxation, 124 runs (156 atoms): 122 to 889 s each on 16 vCPUs (AMD EPYC, Intel Xeon).", "HSE06 single point, 4 runs (156 atoms): 450 to 810 s each on 16 vCPUs (AMD EPYC, Intel Xeon)."]}